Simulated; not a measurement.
{"formula": "WMo2Ru5", "space_group": "Fmm2", "property": "plasma frequency and Fermi velocity", "method": {"name": "r²SCAN", "program": "The DFT code and BoltzTraP2 26.3.1", "known_error": "In our tests on 28 metals, its plasma frequencies missed the measured ones by 13% in the median and were mostly too high, most of all in the magnets Fe and FeSn, at 1.7 and 2.6 times the measured."}, "notes": ["BoltzTraP2 interpolated the bands from 2197 irreducible k-points. The sums over the Fermi surface are at 300 K, without spin–orbit coupling. The plasma frequency is Drude's, unscreened. All electrons are taken to have one mean free path λ, which isn't calculated. Correlations that make electrons heavier are left out."], "values": {"plasma_frequency_eV": 4.75, "rms_fermi_velocity_1e5_m_per_s": 4.14, "resistivity_times_mean_free_path_1e-16_ohm_m2": 9.89, "lowest_plasma_frequency_eV": 4.23, "highest_plasma_frequency_eV": 5.13, "resistivity_times_mean_free_path_along_best_axis_1e-16_ohm_m2": 8.92, "resistivity_times_mean_free_path_along_worst_axis_1e-16_ohm_m2": 12.2}, "structure": {"cell": {"a": 5.524, "b": 8.81, "c": 9.415}, "sites": [["W", "4a", 0, 0, 0], ["Mo", "8c", 0, 0.2351, 0.3202], ["Ru", "4a", 0, 0, 0.4925], ["Ru", "8b", 0.25, 0.25, 0.0672], ["Ru", "8d", 0.2444, 0, 0.7457]], "relaxed_in": "r²SCAN", "starting_structure": "a calculated one from the Alexandria database"}, "ground_state": {"method": "r²SCAN", "program": "dft", "energy_above_hull_meV_per_atom": 29, "magnetic_order": "none"}, "notes_on_the_results": {"notes": ["The plasma frequency is 5.13 eV along c, 4.85 along a and 4.23 along b, with a root mean square of 4.75. On their own k-mesh, these sums have 0.72 states per eV and atom at the Fermi level.", "The resistivity times λ is 8.92 × 10⁻¹⁶ Ω m² along c, 9.18 along a and 12.2 along b, with a harmonic mean of 9.89."]}, "run_times": {"this_property": ["r²SCAN single point with band energies (8 atoms, 360 k-points, bands at 125 k-points): 30 s on 4 vCPUs (AMD EPYC).", "r²SCAN single point with band energies, 7 runs (8 atoms, 360 k-points): from 14 s (bands at 313 k-points) to 35 s (bands at 1,099 k-points) on 16 vCPUs (AMD EPYC), summing to 3.0 min.", "BoltzTraP2, band interpolation and Boltzmann transport, 4 runs (8 atoms, 10 bands): from 9 s (125 irreducible k-points) to 50 s (2,197 irreducible k-points) on 4 vCPUs (AMD EPYC), summing to 91 s.", "Together these used 56 vCPU-minutes."]}}